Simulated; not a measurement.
{"subject": "Diffusion of one Ga adatom on Si(111), with one Cl on each top Si atom", "series": ["Adatoms on Si(111), with one Cl on each top Si atom, in which the adatom changes"], "substrate": "The cell has Cl₉H₉Si₅₄ and one adatom, in 11.53 × 11.53 Å at 120°, and is 26.1 Å high. The slab was cut from the bulk crystal, with 3 bilayers and an H-capped back. The lowest bilayer and its H are held. Its lattice constants are r²SCAN+rVV10's. The clean slab was relaxed in each semilocal method, also from one random shake, which found nothing lower by over 0.02 eV.", "method": {"r²SCAN+rVV10": "Plane-wave PAW in the DFT code, with a cutoff of 510 eV (the middle of a smooth one), 2 × 2 k-points centred on Γ, Gaussian smearing of 0.01 eV extrapolated to zero, and a dipole correction. Spin is collinear, with a free moment. Each site and saddle is converged to 0.03 eV/Å on DFT's own forces, and each saddle's DFT curvature along its path is negative or nearly zero, unless a doubt says otherwise. Forces had an SCF tolerance of 1e-6 eV an atom, which is looser than the default. Each energy had the default, and the program's search for lower electronic states.", "rev-vdW-DF2": "Converged in the same way in the same cell, with a cutoff of 510 eV. Its points began at r²SCAN+rVV10's, and it had no search of its own for other sites or paths.", "PBEsol": "Converged in the same way in the same cell, with a cutoff of 510 eV. Its points began at r²SCAN+rVV10's, and it had no search of its own for other sites or paths.", "HSE06+D3(BJ)": "Single points on r²SCAN+rVV10's structures, at 510 eV, with the search for lower electronic states. D3 has its published weights, under which its coefficients can jump along a path, so the barriers are HSE06's without it. Only each route's highest saddle was repeated.", "search": "The learned potential PET-MAD-S v1.6.0, corrected to this case's 14 r²SCAN+rVV10 points, proposed the structures. From 8 unlike places it found 2 sites and traced 1 path between sites. Exchange with the surface's atoms isn't covered. Every energy here is DFT's, but which sites a saddle joins, and the stability of each point in other directions, rest on that corrected potential. Two uncorrected potentials also relaxed starts on and between the surface's caps, and gave no new low site. Routes that stop at a minimum beneath the surface weren't sought.", "left_out": "The energies have no zero-point or thermal part, and no spin–orbit coupling. The cell is neutral, and the surface has no defects but those named."}, "known_errors": ["Against 87 measured barriers on flat faces, mostly of metals, r²SCAN+rVV10's median error is 26% (0.08 eV), more often too high than too low, which misses our mark of 20%. Between cases that share an adatom or a substrate and differ by over 0.1 eV, it has the right order in 169 of 186 pairs, with a mean error of 47% of the mean difference. The measurements have errors too, and those of different laboratories sometimes differ severalfold. Only 9 of them aren't on metals (Ge(001), Si(001), TiO2(110), graphene), and there the median error is 31% (0.09 eV), or 26% in PBEsol.", "Against 26 measured adsorption energies of metal atoms, nearly all on metals, r²SCAN+rVV10's median error is 26% (0.53 eV; always guessing the measured median gives 15%), and it binds too strongly in 21. That misses our mark of 10%.", "A harder search from other starts, begun on another potential, was made for 19 random cases of this sort (4 slower ones, on the less symmetric faces above all, had not ended, and may do worse). It changed 1 of 18 barriers by over 0.03 eV (+0.12 eV), and 3 more had a value in only one of the searches. Rearranged structures are only met by chance, and it met one over 0.1 eV below the usual search's lowest in 4 of those cases. In one its lowest site was 0.1 eV (3%) lower.", "Thicker or wider slabs of this sort weren't tried with an adatom."], "meanings": "An adsorption energy is from the clean slab and the free atom, and is negative where the atom binds. A barrier for hopping is the highest saddle on the lowest route that was found from the adatom's lowest site to a copy of it, less that site's energy. A structure counts as rearranged, and not as a site, if an atom of the slab has left its place, or if the adatom lies over 2 Å below where it would touch the slab from above (by covalent radii). The capping Cl isn't counted in that height, so a site may lie between the caps or under them. At a site no such Cl has come off the slab.", "doubts": ["Some of these results are doubtful; see the notes after them."], "energies_eV": {"barrier for hopping, in the easiest direction": {"r²SCAN+rVV10": 0.146, "rev-vdW-DF2": 0.136, "PBEsol": 0.17, "HSE06": 0.137}, "adsorption energy": {"r²SCAN+rVV10": -1.504, "rev-vdW-DF2": -1.602, "PBEsol": -1.852, "HSE06+D3(BJ)": -1.564}}, "agreement_between_methods": ["The barrier for hopping spans 0.034 eV among these 4 methods, or 23% of their mean size.", "The adsorption energy spans 0.348 eV among these 4 methods, or 21% of their mean size.", "They agree on the sign of each energy that more than one of them gives."], "rates_per_second": {"about": "At 25, 100, 250 and 400 °C, for crossing one copy of that saddle from the site that its barrier counts from, by transition-state theory with no tunnelling or recrossing. Every method takes r²SCAN+rVV10's prefactors, which treat the adatom alone, on a held slab, as a quantum harmonic oscillator. The prefactors haven't been checked against measurements, and an error of 0.1 eV in a barrier changes a rate 49-fold at 25 °C and 5.6-fold at 400 °C.", "hopping, in the easiest direction": {"prefactor": "1.8e12, 1.8e12, 1.8e12, 1.8e12 (from vibrations of 2.4, 2.4 and 3.4 THz at the site, and 3.1 and 3.5 THz across the saddle)", "note": "The barrier is under 3 kT from 400 °C in r²SCAN+rVV10, rev-vdW-DF2, PBEsol and HSE06. The motion is then no longer by separate hops, and the rate is only a scale.", "r²SCAN+rVV10": "6.0e9, 1.9e10, 6.9e10, 1.4e11", "rev-vdW-DF2": "8.9e9, 2.6e10, 8.6e10, 1.7e11", "PBEsol": "2.4e9, 8.9e9, 4.1e10, 9.4e10", "HSE06": "8.5e9, 2.5e10, 8.4e10, 1.7e11", "fastest_over_slowest": "3.8, 2.9, 2.1, 1.8"}}, "routes_in_r²SCAN+rVV10": {"barrier for hopping, in the easiest direction": "Routes of this height span the whole plane. On the corrected potential one of them has 2 moves, of 2.2 and 2.2 Å, and advances by (1.9, 3.3) Å."}, "sites_and_saddles_in_r²SCAN+rVV10": {"lowest site": {"nearest_neighbours_A": "3 Cl at 2.68", "height_over_the_clean_slab's_outermost_atom_A": 1.44, "most_displaced_atom_of_the_slab": "Si, by 0.13 Å", "adatom's_Hirshfeld_moment_muB": 0.0, "cell's_moment_muB": 0.5, "atoms_around_the_adatom_A": "Ga 0.00 0.00 0.00; Cl 0.00 2.24 -1.48; Cl 1.94 -1.12 -1.48; Cl -1.94 -1.12 -1.48; Si 0.00 2.23 -3.63; Si 1.93 -1.12 -3.63; Si -1.93 -1.12 -3.63"}, "saddle of the hop": {"energy_over_the_lowest_site_eV": 0.146, "nearest_neighbours_A": "2 Cl at 2.59", "height_over_the_clean_slab's_outermost_atom_A": 1.51, "most_displaced_atom_of_the_slab": "Si, by 0.17 Å", "adatom's_Hirshfeld_moment_muB": 0.0, "cell's_moment_muB": 0.5, "adatom's_rough_share_of_the_motion_along_the_path": 0.97, "atoms_around_the_adatom_A": "Ga 0.00 0.00 0.00; Cl -2.05 0.02 -1.57; Cl 2.06 0.02 -1.57; Cl 0.00 -3.17 -1.51; Cl 0.00 3.22 -1.51; Si -1.94 0.02 -3.74; Si 1.94 0.02 -3.74"}, "other site 1": {"energy_over_the_lowest_site_eV": 0.018, "nearest_neighbours_A": "3 Cl at 2.69", "height_over_the_clean_slab's_outermost_atom_A": 1.44, "most_displaced_atom_of_the_slab": "Si, by 0.13 Å", "adatom's_Hirshfeld_moment_muB": 0.0, "cell's_moment_muB": 0.5, "atoms_around_the_adatom_A": "Ga 0.00 0.00 0.00; Cl 1.94 1.12 -1.48; Cl -1.94 1.12 -1.48; Cl 0.00 -2.24 -1.48; Si 1.92 1.11 -3.63; Si -1.92 1.11 -3.63; Si 0.00 -2.22 -3.63"}}, "clean_surface": {"band_edges_on_a_Γ_centred_3x3_mesh_from_the_vacuum_eV": {"r²SCAN+rVV10": [-5.93, -4.74], "HSE06+D3(BJ)": [-6.26, -4.64]}, "the_same_at_the_k_points_of_the_adatom's_runs,_which_can_miss_the_edges": {"r²SCAN+rVV10": [-5.93, -4.74], "HSE06+D3(BJ)": [-6.26, -4.64]}}, "free_atom": {"moment_muB": {"r²SCAN+rVV10": 1.0, "rev-vdW-DF2": 1.0, "PBEsol": 1.0, "HSE06+D3(BJ)": 1.0}}, "notes_on_the_results": {"doubts": ["In r²SCAN+rVV10 the lowest site, saddle of the hop and other site 1 have partly filled or nearly touching levels, so the energy and moment there may depend on the cell and the k-mesh, and no polaron was sought.", "For the lowest site and saddle of the hop, the program warned in HSE06+D3(BJ) that the state's uneven filling of the k-points may be an artefact of exact exchange.", "In HSE06+D3(BJ) the lowest site and saddle of the hop have partly filled or nearly touching levels, so the energy and moment there may depend on the cell and the k-mesh, and no polaron was sought."]}, "run_times": ["r²SCAN+rVV10 relaxation of a clean slab (72 atoms): 63 s on 16 vCPUs (AMD EPYC).", "search for sites and paths on the learned potential PET-MAD-S v1.6.0 (73 atoms): 40 s on 8 vCPUs (Intel Xeon).", "r²SCAN+rVV10 single points that steer the search in the DFT code, 4 runs (73 atoms): 10 to 13 s each on one H100.", "search for sites and paths on the learned potential PET-MAD-S v1.6.0, corrected to the DFT points so far, 2 runs (73 atoms): 138 to 155 s each on 8 vCPUs (AMD EPYC, Intel Xeon).", "r²SCAN+rVV10 points that settle a minimum, and its search for lower states, in the DFT code, 2 runs (73 atoms): 30 to 36 s each on one H100.", "r²SCAN+rVV10 points that settle a saddle, and its search for lower states, in the DFT code (73 atoms): 42 s on one H100.", "search for sites between the caps, on the learned potential PET-MAD-S v1.6.0 (73 atoms): 36 s on 16 vCPUs (Intel Xeon).", "search for sites between the caps, on the learned potential PET-OMat-S v1.0.0 (73 atoms): 38 s on 16 vCPUs (AMD EPYC).", "r²SCAN+rVV10 single point of a clean slab, with the search for lower states, in the DFT code (72 atoms): 93 s on 16 vCPUs (AMD EPYC).", "r²SCAN+rVV10 states of a free atom in the DFT code (1 atoms): 92 s on 8 vCPUs (AMD EPYC).", "r²SCAN+rVV10 single point of a clean slab, for its band edges, in the DFT code (72 atoms): 9 s on one H200.", "r²SCAN+rVV10 single points for the adatom's vibrations in the DFT code, 2 runs (73 atoms): 17 to 24 s each on one H100.", "rev-vdW-DF2 relaxation of a clean slab, 2 runs (72 atoms): 29 to 135 s each on 16 vCPUs (AMD EPYC).", "rev-vdW-DF2 single point of a clean slab, with the search for lower states, in the DFT code (72 atoms): 70 s on 16 vCPUs (AMD EPYC).", "rev-vdW-DF2 states of a free atom in the DFT code (1 atoms): 200 s on 8 vCPUs (AMD EPYC).", "rev-vdW-DF2 points that settle a minimum, and its search for lower states, in the DFT code, 2 runs (73 atoms): 22 to 28 s each on one H100.", "rev-vdW-DF2 points that settle a saddle, and its search for lower states, in the DFT code (73 atoms): 30 s on one H100.", "PBEsol relaxation of a clean slab, 2 runs (72 atoms): 15 to 85 s each on 16 vCPUs (AMD EPYC).", "PBEsol single point of a clean slab, with the search for lower states, in the DFT code (72 atoms): 77 s on 16 vCPUs (AMD EPYC).", "PBEsol states of a free atom in the DFT code (1 atoms): 43 s on 8 vCPUs (AMD EPYC).", "PBEsol points that settle a minimum, and its search for lower states, in the DFT code, 2 runs (73 atoms): 21 to 22 s each on one H100.", "PBEsol points that settle a saddle, and its search for lower states, in the DFT code (73 atoms): 36 s on one H100.", "HSE06+D3(BJ) single point of a clean slab, with the search for lower states, in the DFT code (72 atoms): 25 s on one H200.", "HSE06+D3(BJ) states of a free atom in the DFT code (1 atoms): 113 s on 8 vCPUs (AMD EPYC).", "HSE06+D3(BJ) single point of a clean slab, for its band edges, in the DFT code (72 atoms): 11 s on one H200.", "HSE06+D3(BJ) single points, with the search for lower states, in the DFT code (73 atoms): 43 s on one H100."]}